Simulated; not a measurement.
{"formula": "SrRh3Al2", "space_group": "P6/mmm", "property": "orbital make-up of the electronic states", "method": {"name": "r²SCAN, with Löwdin's projections of the states", "program": "our DFT code", "known_error": "In our tests on 61 crystals, our DFT code and VASP agreed within 0.05 eV on a centre and 1 point on a share nine times in ten, but another choice of orbitals often changes a share by 10 to 60% of itself, and typically moves a centre by 0.1 eV, or by 0.3 for an early metal's d and 0.7 for a metal's p."}, "notes": ["Our DFT code projects the states on free atoms' orbitals, made orthogonal by Löwdin's method, and our own script averages over energy, so counts and shares are approximate.", "A shell's centre is the mean energy of the middle 80% of its filled states, over all its element's atoms, and its marks are the means around their 10% and 90% points. Its count includes its share of the bonds, so a formally empty shell has one too.", "Energies are from the Fermi level, and states are counted down to −12 eV, or −17 for Al 3p. A shell may have gaps between its marks, so its centre is a mean and needn't be a level. Weight in a distant band can pull a mark far out, and the centre too.", "Densities of states are of both spins, and are converged to about 5%, except beside narrow peaks and in dips. Those at the Fermi level are averaged over about 0.1 eV, so beside a steep edge they take in its tail.", "The rest of the states lies in shells that aren't named, such as most elements' outer s, or in no orbital, as between the atoms. Most metals' empty p shells aren't projected on, so their neighbours' counts and shares take in part of that weight.", "The empty d shell of Sr is projected on for the shares, and not for the counts.", "The d shell of Sr is wide enough to take in part of the neighbours' states, so its weight at the Fermi level can be too high."], "structure": {"cell": {"a": 5.734, "c": 3.708}, "sites": [["Sr", "1a", 0, 0, 0], ["Rh", "3g", 0.5, 0, 0.5], ["Al", "2c", "1/3", "2/3", 0]], "relaxed_in": "r²SCAN", "starting_structure": "a calculated one from the Alexandria database"}, "values": {"filled_shells": {"Rh 4d": {"electrons_per_atom": 8.6, "centre_eV": -2.17, "lower_mark_eV": -4.2, "upper_mark_eV": -0.7}, "Al 3p": {"electrons_per_atom": 2.0, "centre_eV": -3.09, "lower_mark_eV": -5.4, "upper_mark_eV": -0.8}}, "states_at_the_fermi_level_per_eV_per_atom": 0.43, "mean_states_per_eV_per_atom_in_ranges_from_the_fermi_level": {"−1.5 to 0 eV": 1.13, "−0.3 to 0 eV": 0.5, "0 to 0.3 eV": 0.4, "0 to 1.5 eV": 0.34}, "shares_at_the_fermi_level_percent": {"Rh 4d": 54, "Al 3p": 23, "Sr 4d": 9, "the rest": 14}, "states_at_the_fermi_level_per_eV_per_atom_of_its_element": {"Sr 4d": 0.22, "Rh 4d": 0.46, "Al 3p": 0.29}}, "ground_state": {"method": "r²SCAN", "program": "our DFT code", "energy_above_hull_meV_per_atom": 84, "magnetic_order": "none"}, "notes_on_the_results": {"notes": ["Within 1.5 eV of the Fermi level the density of states, per eV and atom and averaged over about 0.1 eV, is highest (1.65) at −1.20 eV. Within 1.5 eV of the Fermi level it is lowest (0.23) at +0.90 eV."]}, "run_times": {"this_property": ["Our DFT code, r²SCAN single point with density of states, 2 runs (6 atoms, 490 k-points, 3,042-point k-mesh for the density of states): 32 s each on 4 vCPUs (AMD EPYC).", "Of these, the runs added for the analysis of the shells (methods run: r²SCAN) used 2.1 vCPU-minutes.", "Of these, the runs added for the analysis of the Fermi level (methods run: r²SCAN) used 2.1 vCPU-minutes.", "A calculation may also rest on runs that weren't added for it."]}}